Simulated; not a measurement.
{"material": "amorphous SiO₂/largely crystalline HfO₂ with an oxide layer of 75% Zr and 25% Sr", "family": "dipole layers between amorphous silica and largely crystalline hafnia", "design": {"dopant": "Sr", "codopant": "Zr", "share": 75}, "added_cations_1e14_per_cm2": {"Sr": 1.81, "Zr": 5.44}, "method": "Learned potentials made this structure. NEP89 quenched the two films, and PET-MAD relaxed them, and then, with every mass set to 25 u, melted the middle of the stack at 5000 K, held it at 3200 K for 4.5 ps, cooled it to 1400 K in 9 ps and then to 100 K, and relaxed it. r²SCAN at 500 eV (PAW, Γ point, dipole correction) then relaxed it for up to 12 steps, towards 0.12 eV/Å. Atoms tagged 0 stayed where the potentials put them, and those tagged 2 moved as one body. The undoped stacks' and crystalline oxides' values were calculated beforehand in the DFT code, with the same PAW files. A threshold shift is the vacuum step of a blank, which is the same stack with a layer of HfO₂, less this stack's.", "check_against_measurements": "This method missed its check: for six elements, differences between mean shifts were 0.32 V off, where 0.25 was allowed and predicting no change gives 0.44. That supports a large change's direction, and not its size. The other quantities are unchecked. Measured with Sr alone, in other stacks: the most negative of five caps of unknown dose (Kirsch et al., Applied Physics Letters, 2008), whose shifts were 0.25 to 0.6 V in size (Sivasubramani et al., VLSI Symposium 2007). No measured shift was compared for Zr.", "limits": "There is no silicon channel, gate metal or fixed charge, and the layer was put at the interface by hand. The potentials have no explicit long-range electrostatics. PET-MAD's energies favour large dipoles more than r²SCAN's do, so it probably exaggerates differences between layers. The slab's free faces can set its gap. The melt's height is fixed by an assumed volume for each oxide, which the added thickness mostly repeats.", "note": "This is one small glass. Its step scatters from glass to glass by 0.6 to 1.2 V, depending on the layer, so only the mean of many is a prediction. A state's shares are as the DFT code divides it among the atoms, and another division would give other shares.", "zero_of_the_shifts": "The blank only adds HfO₂ to HfO₂, which should shift nothing, yet its vacuum step lies 0.26 ± 0.05 V from that of the stack with no layer, for an unknown cause. So the zero of these shifts is unsure by about that much, and those from the blank were mostly more negative than the measured ones.", "threshold_shift_of_all_cells_V": {"mean": -0.429, "standard_error": 0.064, "cells": 127, "mean_from_the_stack_with_no_layer": -0.161}, "r2SCAN": {"vacuum_step_hafnia_less_silica_eV": -0.211, "slab_gap_eV": 3.308, "highest_filled_state_shares": {"Si": 0.0, "O": 0.96, "Hf": 0.04, "Zr": 0.0, "Sr": 0.0}, "lowest_empty_state_shares": {"Si": 0.02, "O": 0.54, "Hf": 0.27, "Zr": 0.1, "Sr": 0.07}, "threshold_shift_V": -0.64, "largest_force_left_eV_per_angstrom": 0.111, "dopants": {"Sr": {"effective_coordination_number": 3.57, "oxygen_bond_angstrom": 2.475, "share_of_its_oxygens_on_Si": 0.67, "share_of_its_oxygens_on_Hf": 0.56}, "Zr": {"effective_coordination_number": 5.17, "oxygen_bond_angstrom": 2.072, "share_of_its_oxygens_on_Si": 0.34, "share_of_its_oxygens_on_Hf": 0.66}}, "Si_O_Si_bridges": 40, "oxygens_on_one_Si": 16, "O_O_bonds": 0}, "structure_from_the_learned_potentials": {"cell_angstrom": [10.5, 10.5, 29.0], "elements": "Si O Si O O O O O O Si O O O O Si Si O Si O Si O O O O Si O Si Si O O Si O O Si Si Si O O O Si O Si O O O Si Si Si Si O O O O O O O O O O O Si Si O O Si O O Si O O O O O O O Hf Hf O O Hf O O O Hf O O Hf O Hf O O Hf O Hf O O Hf Hf O O Hf O O Hf O O O O Hf Hf Hf O O O O O Hf O Hf O O O O O O O O Hf Hf O O O Hf Hf Hf O O O O O O Hf Hf O Zr Sr Zr Zr O O Zr O O O O Zr O O O O Sr O O Zr O O", "tags": "0001010000110101000111100111100111110110010100100001100100011101111000111121211111212121212121111122121121212222111221222221121112212212122212221111111111111111111111", "positions_angstrom": [[9.522, 5.212, 6.287], [1.116, 10.161, 7.498], [8.882, 2.516, 6.281], [1.221, 0.161, 11.807], [2.77, 6.05, 5.455], [0.692, 6.215, 14.354], [8.828, 3.955, 5.504], [6.67, 3.954, 8.853], [2.35, 8.626, 5.573], [1.227, 9.735, 5.908], [9.642, 9.282, 12.375], [6.522, 5.905, 13.914], [7.623, 1.512, 6.014], [4.295, 8.117, 10.056], [9.323, 7.994, 6.227], [3.511, 4.478, 8.984], [2.025, 3.406, 5.193], [4.542, 7.228, 8.738], [2.175, 1.933, 7.243], [1.741, 1.27, 10.715], [8.391, 0.724, 10.554], [0.658, 1.599, 9.518], [2.078, 2.547, 11.687], [5.944, 7.46, 7.919], [6.15, 8.318, 6.539], [3.815, 10.484, 12.354], [8.187, 5.915, 13.809], [9.796, 7.936, 9.334], [2.783, 0.614, 9.611], [8.635, 5.38, 7.655], [1.447, 2.0, 5.786], [6.214, 9.992, 9.882], [6.214, 2.21, 10.827], [5.838, 7.378, 13.593], [9.591, 5.278, 11.066], [1.951, 4.212, 11.532], [1.71, 0.561, 5.065], [4.262, 3.105, 9.372], [2.984, 6.771, 15.715], [3.375, 7.465, 6.023], [9.518, 6.581, 5.445], [2.718, 5.444, 16.625], [7.717, 8.217, 6.12], [4.518, 5.694, 9.237], [3.365, 7.484, 7.649], [2.111, 4.739, 6.169], [0.529, 9.147, 11.574], [8.258, 4.146, 8.63], [6.875, 0.624, 7.18], [3.033, 4.495, 7.464], [9.944, 7.774, 7.733], [6.568, 8.081, 12.299], [8.941, 4.209, 10.075], [5.924, 9.937, 6.632], [8.842, 2.826, 7.878], [8.374, 8.566, 9.764], [4.935, 7.755, 5.568], [0.576, 4.932, 6.667], [10.242, 9.147, 5.539], [0.386, 8.971, 9.968], [7.789, 10.065, 9.576], [5.809, 2.654, 9.314], [5.98, 1.523, 8.172], [9.982, 6.566, 10.194], [7.42, 1.458, 11.674], [8.71, 7.406, 14.154], [8.131, 2.412, 12.708], [1.67, 0.915, 8.396], [10.326, 1.927, 5.909], [8.086, 10.448, 8.025], [2.25, 4.594, 10.002], [1.483, 8.001, 12.135], [3.301, 1.885, 14.622], [6.772, 0.129, 18.004], [1.428, 4.636, 23.93], [2.784, 8.761, 16.486], [8.434, 6.081, 22.4], [2.596, 8.931, 14.41], [8.281, 0.691, 20.296], [8.169, 6.992, 18.773], [8.529, 8.575, 19.875], [4.865, 8.762, 20.13], [6.676, 2.246, 21.924], [10.401, 10.295, 16.015], [1.422, 2.193, 23.868], [8.414, 10.078, 15.323], [3.177, 3.489, 23.507], [8.316, 5.615, 20.262], [6.678, 3.496, 23.511], [1.46, 0.548, 20.228], [4.931, 9.887, 23.927], [6.872, 9.661, 19.978], [10.175, 7.488, 21.909], [4.747, 7.355, 18.726], [4.333, 7.184, 13.197], [0.425, 0.9, 14.416], [6.616, 4.519, 19.858], [3.124, 2.152, 16.712], [6.681, 10.216, 22.114], [8.434, 9.893, 23.925], [10.094, 1.147, 19.623], [3.181, 4.96, 22.115], [4.849, 3.324, 19.69], [6.824, 9.101, 16.618], [10.178, 10.215, 22.103], [5.169, 0.685, 20.265], [3.176, 2.238, 21.919], [2.23, 3.42, 18.35], [4.932, 0.83, 22.405], [10.181, 8.742, 23.493], [1.429, 0.827, 22.392], [10.17, 2.242, 21.913], [5.056, 2.37, 16.706], [7.221, 3.049, 18.769], [4.778, 5.877, 20.287], [8.43, 2.2, 23.876], [4.932, 6.078, 22.403], [3.658, 0.912, 18.261], [3.183, 8.741, 23.497], [6.692, 7.494, 21.918], [3.185, 7.487, 21.914], [3.183, 10.212, 22.106], [4.925, 4.639, 23.935], [6.416, 5.869, 18.401], [1.467, 5.407, 20.18], [1.431, 7.445, 23.862], [6.552, 8.248, 18.464], [5.712, 1.814, 18.521], [2.323, 6.966, 13.589], [8.441, 7.45, 23.875], [6.68, 4.966, 22.121], [3.223, 4.14, 15.86], [8.429, 0.834, 22.398], [1.43, 6.073, 22.396], [3.28, 4.497, 19.826], [4.924, 2.196, 23.88], [9.993, 2.999, 19.146], [4.936, 7.446, 23.873], [8.43, 4.644, 23.932], [10.18, 4.96, 22.111], [2.833, 8.554, 18.538], [6.686, 8.743, 23.503], [10.177, 3.49, 23.503], [1.432, 9.887, 23.918], [10.002, 6.622, 15.924], [10.002, 3.132, 13.798], [5.105, 9.363, 11.366], [3.315, 10.161, 19.771], [10.108, 0.551, 17.747], [3.471, 5.743, 18.07], [0.39, 4.614, 18.716], [8.569, 5.517, 12.29], [6.282, 8.521, 14.686], [2.791, 4.951, 12.683], [6.757, 0.169, 12.501], [8.009, 9.313, 13.462], [0.602, 8.414, 16.296], [2.124, 0.204, 16.245], [8.827, 4.992, 14.959], [4.78, 8.532, 16.827], [4.71, 3.76, 14.016], [0.364, 4.537, 11.781], [9.551, 5.858, 17.842], [2.424, 0.343, 13.808], [1.113, 5.356, 16.84], [8.35, 7.81, 16.788]]}, "structure_after_r2SCAN": {"cell_angstrom": [10.5, 10.5, 29.0], "elements": "Si O Si O O O O O O Si O O O O Si Si O Si O Si O O O O Si O Si Si O O Si O O Si Si Si O O O Si O Si O O O Si Si Si Si O O O O O O O O O O O Si Si O O Si O O Si O O O O O O O Hf Hf O O Hf O O O Hf O O Hf O Hf O O Hf O Hf O O Hf Hf O O Hf O O Hf O O O O Hf Hf Hf O O O O O Hf O Hf O O O O O O O O Hf Hf O O O Hf Hf Hf O O O O O O Hf Hf O Zr Sr Zr Zr O O Zr O O O O Zr O O O O Sr O O Zr O O", "tags": "0001010000110101000111100111100111110110010100100001100100011101111000111121211111212121212121111122121121212222111221222221121112212212122212221111111111111111111111", "positions_angstrom": [[9.522, 5.212, 6.287], [1.116, 10.161, 7.498], [8.882, 2.516, 6.281], [1.315, 0.071, 11.796], [2.77, 6.05, 5.455], [0.78, 6.101, 14.31], [8.828, 3.955, 5.504], [6.67, 3.954, 8.853], [2.35, 8.626, 5.573], [1.227, 9.735, 5.908], [9.743, 9.21, 12.371], [6.575, 5.808, 13.87], [7.623, 1.512, 6.014], [4.305, 8.111, 10.051], [9.323, 7.994, 6.227], [3.53, 4.467, 8.98], [2.025, 3.406, 5.193], [4.542, 7.228, 8.738], [2.175, 1.933, 7.243], [1.784, 1.205, 10.716], [8.433, 0.693, 10.55], [0.664, 1.546, 9.548], [2.115, 2.49, 11.67], [5.944, 7.46, 7.919], [6.15, 8.318, 6.539], [3.884, 10.395, 12.354], [8.244, 5.818, 13.782], [9.83, 7.905, 9.338], [2.813, 0.605, 9.573], [8.635, 5.38, 7.655], [1.447, 2.0, 5.786], [6.244, 9.957, 9.904], [6.255, 2.172, 10.826], [5.918, 7.283, 13.526], [9.646, 5.224, 11.048], [2.003, 4.151, 11.524], [1.71, 0.561, 5.065], [4.285, 3.1, 9.383], [3.103, 6.571, 15.657], [3.375, 7.465, 6.023], [9.518, 6.581, 5.445], [2.809, 5.247, 16.571], [7.717, 8.217, 6.12], [4.525, 5.692, 9.23], [3.365, 7.484, 7.649], [2.111, 4.739, 6.169], [0.62, 9.058, 11.559], [8.258, 4.146, 8.63], [6.875, 0.624, 7.18], [3.033, 4.495, 7.464], [9.944, 7.774, 7.733], [6.705, 7.984, 12.259], [8.975, 4.174, 10.054], [5.924, 9.937, 6.632], [8.842, 2.826, 7.878], [8.417, 8.55, 9.762], [4.935, 7.755, 5.568], [0.576, 4.932, 6.667], [10.242, 9.147, 5.539], [0.452, 8.911, 9.953], [7.81, 10.039, 9.578], [5.829, 2.641, 9.325], [5.98, 1.523, 8.172], [10.02, 6.523, 10.178], [7.452, 1.396, 11.676], [8.78, 7.301, 14.127], [8.144, 2.356, 12.722], [1.67, 0.915, 8.396], [10.326, 1.927, 5.909], [8.086, 10.448, 8.025], [2.268, 4.565, 9.994], [1.563, 7.896, 12.101], [3.421, 1.677, 14.625], [6.849, -0.122, 17.972], [1.508, 4.302, 23.889], [2.88, 8.564, 16.468], [8.513, 5.747, 22.359], [2.671, 8.76, 14.393], [8.365, 0.398, 20.25], [8.241, 6.714, 18.729], [8.59, 8.277, 19.861], [4.948, 8.482, 20.098], [6.756, 1.912, 21.883], [10.484, 10.113, 16.011], [1.501, 1.859, 23.826], [8.498, 9.902, 15.322], [3.256, 3.155, 23.466], [8.405, 5.318, 20.206], [6.758, 3.162, 23.47], [1.538, 0.255, 20.187], [5.011, 9.553, 23.886], [6.952, 9.376, 19.94], [10.254, 7.154, 21.868], [4.829, 7.097, 18.697], [4.418, 7.205, 13.06], [0.5, 0.77, 14.423], [6.697, 4.247, 19.82], [3.201, 1.935, 16.716], [6.761, 9.881, 22.072], [8.514, 9.559, 23.884], [10.178, 0.915, 19.638], [3.261, 4.626, 22.074], [4.925, 3.056, 19.669], [6.915, 8.88, 16.598], [10.257, 9.881, 22.062], [5.241, 0.397, 20.221], [3.256, 1.904, 21.878], [2.303, 3.188, 18.3], [5.011, 0.496, 22.364], [10.261, 8.408, 23.452], [1.508, 0.493, 22.351], [10.249, 1.908, 21.872], [5.134, 2.166, 16.699], [7.304, 2.775, 18.742], [4.855, 5.607, 20.24], [8.509, 1.866, 23.835], [5.011, 5.744, 22.362], [3.724, 0.661, 18.229], [3.262, 8.407, 23.456], [6.771, 7.16, 21.877], [3.264, 7.153, 21.873], [3.263, 9.877, 22.065], [5.005, 4.305, 23.894], [6.499, 5.593, 18.361], [1.551, 5.139, 20.138], [1.51, 7.111, 23.821], [6.629, 7.975, 18.407], [5.786, 1.555, 18.505], [2.413, 6.833, 13.546], [8.52, 7.116, 23.834], [6.76, 4.632, 22.08], [3.293, 3.924, 15.823], [8.508, 0.5, 22.357], [1.51, 5.739, 22.355], [3.366, 4.246, 19.782], [5.004, 1.862, 23.839], [10.088, 2.756, 19.108], [5.016, 7.112, 23.832], [8.51, 4.31, 23.89], [10.259, 4.626, 22.07], [2.918, 8.293, 18.5], [6.766, 8.409, 23.462], [10.256, 3.156, 23.462], [1.512, 9.553, 23.876], [10.106, 6.454, 15.916], [10.067, 2.998, 13.795], [5.17, 9.264, 11.41], [3.39, 9.893, 19.741], [10.201, 0.328, 17.745], [3.566, 5.502, 18.016], [0.468, 4.376, 18.668], [8.614, 5.448, 12.256], [6.357, 8.404, 14.637], [2.879, 4.858, 12.664], [6.822, 0.096, 12.504], [8.099, 9.205, 13.446], [0.691, 8.235, 16.28], [2.209, 0.007, 16.204], [8.888, 4.874, 14.907], [4.866, 8.351, 16.778], [4.889, 3.496, 14.106], [0.415, 4.477, 11.769], [9.615, 5.593, 17.772], [2.48, 0.18, 13.829], [1.206, 5.189, 16.804], [8.465, 7.608, 16.77]]}, "run_times": ["melt and quench of 2 cells with the learned potential PET-MAD, 64 runs (166 atoms): 2,000 to 5,212 s each on 4 vCPUs (AMD EPYC, Intel Xeon).", "r²SCAN relaxation, 128 runs (166 atoms): 101 to 847 s each on 16 vCPUs (AMD EPYC, Intel Xeon).", "HSE06 single point, 4 runs (166 atoms): 490 to 643 s each on 16 vCPUs (AMD EPYC)."]}